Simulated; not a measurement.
{"property": "capture of carriers at a defect's level", "host": "α-Al₂O₃", "formula": "Al2O3", "space_group": "R-3c", "defect": "Hf on a site of Al next to N on a site of O", "symbol": "Hf_Al–N_O", "level": "(+3/+2)", "series": ["Capture at the levels of Hf_Al–N_O in α-Al₂O₃", "Capture at the (+3/+2) level of Hf_Al in α-Al₂O₃, alone and with a neighbouring defect", "Capture at the (+3/+2) level of N_O in α-Al₂O₃, alone and with a neighbouring defect"], "method": "Every value is calculated by DFT, and not measured, in our plane-wave PAW DFT code. Each is under its method's name: the screened hybrid HSE06; DD-r²SCAN, which is r²SCAN with a share of 1/ε∞ = 0.322 of unscreened exact exchange; the middle-range hybrid HISS; or plain r²SCAN, whose gap is too narrow. The cell has 190 sites, on r²SCAN's lattice, with one mean-value k-point and smooth cutoffs centred on 510 eV (HSE06 and HISS) and 540 eV (DD-r²SCAN and r²SCAN). Each charge's start came from a search of many sites, shapes and spins in r²SCAN and HSE06, on an earlier build. HSE06 relaxed those starts. To find two states that a downhill path joins, one charge's structure is then given the other charge and relaxed. Each method relaxed both states at those spins, and followed each along the line through the minima, with closed shells kept unpolarised. Lower electronic states were searched for at both minima's structures, and not at the other points. The points take a looser SCF tolerance than the default, which moved a test's energy by under 0.2 meV. Where the carrier leaves its orbital on the defect, the difference of the two curves is extended as a straight line. Levels have Kumagai and Oba's correction (Phys. Rev. B 89, 195205), and count from that method's own band edges. The ions beyond the cell are added, as a second vibration that a point charge displaces, to the relaxation energies, Huang–Rhys factors, light, barriers and cross-sections. Cross-sections follow Alkauskas, Yan and Van de Walle (Phys. Rev. B 90, 075202), on each method's anharmonic curves. All take HSE06's electron–phonon coupling with the bands within 26 meV of the edge, uncorrected for the cell's charge, and a point charge's Sommerfeld factor at HSE06's harmonic mean mass. That analysis is by our own code. There is no spin–orbit coupling, dispersion term, vibrational entropy or narrowing of the gap by vibrations.", "lab_check": {"result": "This kind missed most of the marks that were set before it was compared with measurements. Only its levels passed. The figures are HSE06's, mostly for Si, Ge and GaN, and no gate oxide or silicon nitride was checked.", "levels": "Passed in HSE06 and DD-r²SCAN, and missed in the other two. 55 of 57 were found, and missed by 0.13 eV on average (10% of the gap), and by up to 0.67. DD-r²SCAN's missed by 0.13, HISS's by 0.18 and r²SCAN's by 0.28. Differences within a host missed by 0.14 eV, which is 90% of their mean size, though those over 0.2 eV had the right sign in 93% of pairs. The only three in oxides (Ga₂O₃ and ZnO) were all about 0.4 eV too shallow (34 to 71% of their depth). HSE06's gaps of GaN and AlN are 8% too narrow, and the other hybrids' 5 to 16% too wide. Oxides' gaps may be further off.", "relaxation_energies": "Missed. 20 were too large by 0.17 eV on average (53% of the measured mean), as an offset and not a factor, and the other hybrids' were larger still. In GaN about 0.07 eV of that comes from how the measured ones are defined. Changes within a host were good to 28%, and those over 0.1 eV had the right sign in 96% of pairs. Ten phonon energies were 37% too low, largely as they leave out the ions beyond the cell.", "light": "Missed. All 16 energies were too low, by 0.45 eV on average (17%; DD-r²SCAN's missed by 12% and HISS's by 11%) and by up to 1.3 in ZnO, though changes over 0.2 eV within a host all had the right sign. Ten widths in GaN were within 11% on average, but their order was unreliable.", "cross_sections": "Missed badly. 30 of 44 got a value. The 16 that release under three times their relaxation energy were off by a median factor of 10, and by up to 10⁵. The other 14 were off by a median factor of about 6,000, and by up to 10¹⁰ or more, nearly all too low, as were all 7 at attractive centres.", "barriers": "Missed. The cross-sections' own had a value for only 11, which missed by 0.02 eV on average, or as much as their size. Of the 16 classical barriers on the curves, 8 were under 0.1 eV, and the rest were 0.12 to 2.3 eV. So a high barrier or a small cross-section here doesn't show that the real capture is slow."}, "known_error": "A random sample, of 69 levels of 25 defects, was repeated in HSE06 in a cell about twice as large, at one k-point. In gaps over 2 eV the levels moved by 0.3% of the gap on average, the relaxation energies by 1.5% of their mean and the barriers by 5% of theirs. In narrower gaps those were 1.3%, 7% and 27%, the last mostly in a few cases. Cross-sections typically moved under twofold, but at worst by over 10⁵ (in Ge). By the later, fuller set of those repeats, about one in nine distances between the minima, and one in seven Huang–Rhys factors, moved by 10% or more. Searching 26 crossings in all coordinates changed their barriers by about 20% of their mean, and lowered 5 by over 0.1 eV. In a small cell, VASP's HSE06 repeated 172 sums of the two relaxation energies to 0.3% of their mean in the wider gaps, and to 0.5% in the narrower. In one more it ended in another electronic state, and was 55% higher. A barrier that rests on an extended curve is rough. Searching 61 defects again, with three times the random moves, found a lower state at 7 of their 183 stable charges (4%).", "definitions": "Q is the mass-weighted distance along the straight line from the higher charge's minimum (x = 0) to the lower's (x = 1). A charge's relaxation energy is its energy at the other's structure above its own minimum. Its phonon energy is from the cell's curvature along Q about that minimum, and its Huang–Rhys factor counts the phonons in its relaxation. A barrier on the curves is the least classical energy at which the two states meet, with the carrier at its band's edge. Tunnelling or a crossing off the line can make a real activation energy far lower, and a repulsive centre's field adds to it. Marcus's is (released − λ)²/4λ, for the mean relaxation energy λ, where the two are within twofold. A capture is inverted if it releases more than the final charge's relaxation energy. Light's energies are vertical ones, between the level and that band's edge. They're given where they lie in the gap and both charges keep the carrier on the defect, and don't show that it glows. A width is at half height, for a Gaussian. It takes one vibration along the line for all those in the cell, and so is narrower than they would give wherever soft and stiff ones both take part. A cross-section is for direct capture by many phonons alone, into one final structure, and is the coefficient over √(3kT/m), with the density-of-states mass. It leaves out capture through excited or hydrogen-like states, other vibrations, Auger capture and light, so a real one can be far larger. The carrier is taken to be in its band, though many oxides trap holes by themselves. A host's atom between the sites, with an empty site beside it, has sometimes just swung aside by about 1 Å, with its bonds whole. A small v is a vacancy.", "notes_with_values_in_HSE06_unless_they_name_another_method": ["Some of these results are doubtful; see the notes after them."], "band_gap_eV": {"HSE06": 8.11, "DD-r²SCAN": 10.15, "HISS": 9.45, "r²SCAN": 7.15}, "level_above_valence_band_eV": {"HSE06": 0.42, "DD-r²SCAN": 1.49, "HISS": 1.01, "r²SCAN": -0.34}, "distance_between_the_minima_u½Å": {"HSE06": 2.12, "DD-r²SCAN": 2.2, "HISS": 2.18, "r²SCAN": 1.94}, "longest_move_of_an_atom_Å": {"HSE06": 0.2, "DD-r²SCAN": 0.21, "HISS": 0.19, "r²SCAN": 0.2}, "part_of_each_relaxation_energy_from_ions_beyond_the_cell_eV": 0.39, "states": [{"charge": 3, "net_spin_μB": 1, "structure_in_HSE06": "One Hf lies on a 6-fold site of Al, with 5 O at 1.91 to 2.15 Å and 1 N at 2.56 Å. One N lies 0.62 Å from a 4-fold site of O, with 1 O at 1.42 Å, 3 Al at 2.00 to 2.17 Å and 1 Hf at 2.56 Å. Those two atoms are 2.56 Å apart. Of the host's other atoms, these have drawn apart: O–Al from 1.97 to 2.90 Å.", "relaxation_is_a_rough_one_from_an_extended_curve_in": "r²SCAN", "relaxation_energy_eV": {"HSE06": 1.38, "DD-r²SCAN": 1.68, "HISS": 1.68, "r²SCAN": 1.17}, "phonon_energy_meV": {"HSE06": 46, "DD-r²SCAN": 48, "HISS": 49, "r²SCAN": 44}, "Huang_Rhys_factor": {"HSE06": 25.0, "DD-r²SCAN": 30.0, "HISS": 30.0, "r²SCAN": 22.0}}, {"charge": 2, "net_spin_μB": 0, "structure_in_HSE06": "One Hf lies on a 6-fold site of Al, with 5 O at 1.96 to 2.17 Å and 1 N at 2.28 Å. One N lies 0.43 Å from a 4-fold site of O, with 1 O at 1.56 Å, 3 Al at 1.97 to 2.02 Å and 1 Hf at 2.28 Å. Those two atoms are 2.28 Å apart. Of the host's other atoms, these have drawn apart: O–Al from 1.97 to 2.90 Å.", "relaxation_energy_eV": {"HSE06": 1.71, "DD-r²SCAN": 1.86, "HISS": 1.85, "r²SCAN": 1.55}, "phonon_energy_meV": {"HSE06": 51, "DD-r²SCAN": 52, "HISS": 52, "r²SCAN": 51}, "Huang_Rhys_factor": {"HSE06": 30.0, "DD-r²SCAN": 32.0, "HISS": 32.0, "r²SCAN": 26.0}}], "electron_capture": {"reaction": "Hf_Al–N_O(+3) + e⁻ → Hf_Al–N_O(+2)", "centre": "attractive", "energy_released_eV": {"HSE06": 7.69, "DD-r²SCAN": 8.66, "HISS": 8.44, "r²SCAN": 7.49}, "barrier_on_the_curves_eV": {"HSE06": "over 2.5", "DD-r²SCAN": "over 2.5", "HISS": "over 2.5", "r²SCAN": "over 2.5"}, "Marcus's_barrier_eV": {"HSE06": "over 2.5", "DD-r²SCAN": "over 2.5", "HISS": "over 2.5", "r²SCAN": "over 2.5"}, "emitted_light_eV": {"HSE06": 5.99, "DD-r²SCAN": 6.8, "HISS": 6.59, "r²SCAN": 5.94}, "its_width_at_0_K_eV": {"HSE06": 0.78, "DD-r²SCAN": 0.8, "HISS": 0.8, "r²SCAN": 0.77}, "doubts_on_the_cross_section": "In HSE06 the capture releases over three times its relaxation energy, where one vibration gives far too little, and other routes usually take over. An attractive centre often captures much faster through its hydrogen-like states.", "direct_multiphonon_cross_section_at_300_K_cm²": {"HSE06": "under 1e-24", "DD-r²SCAN": "under 1e-24", "HISS": "under 1e-24", "r²SCAN": "under 1e-24"}, "in_HSE06": {"coupling_eV_per_u½Å": 0.02, "coupling_taken_at": "Hf_Al–N_O(+2)", "Sommerfeld_factor_at_300_K": 30.0}}, "hole_capture": {"reaction": "Hf_Al–N_O(+2) + h⁺ → Hf_Al–N_O(+3)", "centre": "repulsive", "energy_released_eV": {"HSE06": 0.42, "DD-r²SCAN": 1.49, "HISS": 1.01, "r²SCAN": -0.34}, "barrier_on_the_curves_eV": {"DD-r²SCAN": 0.01, "HISS": 0.08}, "Marcus's_barrier_eV": {"HSE06": 0.2, "DD-r²SCAN": 0.01, "HISS": 0.08, "r²SCAN": 0.53}, "absorbed_light_that_frees_the_carrier_eV": {"HSE06": 2.13, "DD-r²SCAN": 3.35, "HISS": 2.86, "r²SCAN": 1.21}, "doubts_on_the_cross_section": "A point charge overstates the repulsion of so heavy or weakly screened a carrier.", "direct_multiphonon_cross_section_at_300_K_cm²": {"HSE06": 2.1e-23, "DD-r²SCAN": 1.9e-20, "HISS": 1.9e-21, "r²SCAN": "under 1e-24"}, "its_range_among_the_hybrids_in_decades": 3.0, "in_HSE06": {"coupling_eV_per_u½Å": 0.019, "coupling_taken_at": "Hf_Al–N_O(+3)", "Sommerfeld_factor_at_300_K": 5.9e-06, "coefficient_at_300_K_cm³_per_s": 1.7e-16, "cross_section_cm²": {"150 K": "under 1e-24", "450 K": 4.9e-22}, "its_activation_energy_near_300_K_eV": 0.21}}, "agreement_between_methods": {"the_level_lies": {"in the gap's lower half": "HSE06, DD-r²SCAN and HISS", "outside the gap": "r²SCAN"}, "the_lower_barrier_on_the_curves_is": {"the hole's": "HSE06, DD-r²SCAN, HISS and r²SCAN"}, "the_electron's_capture_is": {"inverted": "HSE06, DD-r²SCAN, HISS and r²SCAN"}, "the_hole's_capture_is": {"not inverted": "HSE06, DD-r²SCAN, HISS and r²SCAN"}, "range_of_λ_among_the_hybrids_as_percent_of_its_mean": 13}, "atoms_in_HSE06": {"orbital_that_takes_the_carrier": "By Löwdin's projections at x = 0.5 and one k-point, which can make like atoms differ, it has 57% on N1 (mostly p), 8% on O7 (mostly p) and 6% on O1 (mostly p), and 1% on the half of the atoms that is furthest from the defect.", "bonds_and_near_distances_that_change_most_Å_from_+3_to_+2": ["Hf1–N1 2.560 → 2.280", "Al3–N1 2.173 → 2.020", "O1–N1 1.421 → 1.564", "Al2–N1 2.092 → 2.007", "O8–Al3 1.842 → 1.912", "Al4–O5 1.908 → 1.846"], "columns": "atom | place at x = 0, in Å from the defect's middle | move to x = 1, in Å | moments at x = 0 and 1, in μB | Bader charges likewise", "nearest_atoms": ["Hf1 | -0.57 0.62 0.97 | 0.06 -0.05 -0.09 | 0.03 0.00 | 2.71 2.70", "N1 | 0.57 -0.62 -0.97 | -0.15 0.01 0.13 | 0.60 0.00 | -0.79 -1.32", "O1 | 0.93 0.17 -2.10 | 0.00 0.00 0.00 | 0.09 0.00 | -1.05 -1.17", "O2 | -1.41 2.16 1.71 | 0.03 -0.02 -0.02 | 0.01 0.00 | -1.54 -1.58", "O3 | 1.26 0.44 1.67 | 0.00 0.01 0.04 | 0.01 0.00 | -1.58 -1.59", "O4 | -1.53 -0.98 1.61 | -0.01 0.02 0.01 | 0.00 0.00 | -1.59 -1.60", "Al1 | 2.04 -0.88 0.35 | -0.06 -0.01 -0.04 | 0.01 0.00 | 2.58 2.58", "O5 | 0.12 1.86 -0.54 | -0.01 0.08 -0.01 | 0.04 0.00 | -1.58 -1.61", "Al2 | -0.88 0.52 -1.96 | 0.03 -0.01 0.04 | 0.02 0.00 | 2.58 2.58", "O6 | -2.07 0.49 -0.57 | -0.06 0.03 -0.01 | 0.01 0.00 | -1.65 -1.66", "Al3 | -0.64 -2.35 -1.49 | 0.08 0.08 0.03 | 0.02 0.00 | 2.58 2.58", "O7 | 0.86 -2.29 -2.71 | 0.01 -0.03 -0.04 | 0.07 0.00 | -1.67 -1.72", "Al4 | -0.58 3.42 0.30 | -0.01 -0.01 0.01 | 0.00 0.00 | 2.59 2.59", "O8 | -1.35 -3.50 -2.73 | 0.02 0.02 0.02 | 0.00 0.00 | -1.73 -1.72"]}, "curves_in_HSE06": {"columns": "x | Q in u½Å | the cell's energy in eV above its own minimum, of Hf_Al–N_O(+3) | of Hf_Al–N_O(+2). Brackets mark a point that the curve leaves out, as one charge's electrons are changing their state there or before it, and a dash one that wasn't obtained.", "points": ["-1.46 | -3.09 | 2.601 | 7.532", "-1.08 | -2.28 | 1.404 | 5.445", "-0.71 | -1.51 | 0.606 | 3.747", "-0.35 | -0.75 | 0.148 | 2.375", "0.00 | 0.00 | 0.000 | 1.314", "0.25 | 0.53 | 0.071 | 0.747", "0.50 | 1.06 | 0.275 | 0.336", "0.75 | 1.59 | 0.595 | 0.085", "1.00 | 2.12 | 0.984 | 0.000", "1.32 | 2.80 | (1.301) | 0.147", "1.65 | 3.50 | – | 0.610", "1.97 | 4.19 | – | 1.412", "2.30 | 4.89 | – | 2.614"]}, "host_crystal": {"primitive_cell_Å": ["-4.7596 0.0000 0.0000", "2.3798 -4.1219 0.0000", "-2.3798 1.3740 4.3321"], "supercell_matrix": [[-2, -3, -1], [0, 2, -1], [3, 0, -1]], "nearest_image_Å": 12.7, "means_over_directions_in_r²SCAN": {"optical_permittivity": 3.1, "static_permittivity": 10.1, "mean_longitudinal_optical_phonon_meV": 108}, "masses_of_one_band_and_valley_in_HSE06": {"electron": {"density_of_states": 0.38, "harmonic_mean": 0.38}, "hole": {"density_of_states": 2.1, "harmonic_mean": 0.9}}}, "notes_on_the_results": {"notes_with_values_in_HSE06_unless_they_name_another_method": ["Hf_Al–N_O(+3) is never the lowest charge (a negative U), by at least 0.04 eV: +4 and +2 are equal at 0.47 eV from the valence band's edge.", "In the search for starts this pair at +3 and +2 lay above its separated parts at every Fermi level, so there it isn't bound, and would last only while they can't move.", "When the lowest Hf_Al–N_O(+3) was given an electron, it relaxed to a state 0.13 eV above the lowest Hf_Al–N_O(+2).", "In r²SCAN the level lies outside the gap, so one of the two charges would give up its carrier to a band."]}, "run_times": ["HSE06 relaxation and search for lower electronic states in our DFT code, 4 runs (190 atoms): 21 to 41 s each on one H100.", "HSE06 in our DFT code: both charges' relaxations, the points of both curves, and the searches for lower electronic states (190 atoms): 198 s on one H100.", "HSE06 relaxation of the perfect supercell, and band edges in the primitive cell, in our DFT code (190 atoms): 22 s on one H200.", "HSE06 electron–phonon couplings with the band edges in our DFT code (190 atoms): 107 s on one H100.", "DD-r²SCAN in our DFT code: both charges' relaxations, the points of both curves, and the searches for lower electronic states (190 atoms): 205 s on one H100.", "DD-r²SCAN relaxation of the perfect supercell, and band edges in the primitive cell, in our DFT code (190 atoms): 14 s on one H200.", "HISS in our DFT code: both charges' relaxations, the points of both curves, and the searches for lower electronic states (190 atoms): 231 s on one H100.", "HISS relaxation of the perfect supercell, and band edges in the primitive cell, in our DFT code (190 atoms): 28 s on one H200.", "r²SCAN in our DFT code: both charges' relaxations, the points of both curves, and the searches for lower electronic states (190 atoms): 694 s on 32 vCPUs (AMD EPYC 9755).", "r²SCAN relaxation of the perfect supercell, and band edges in the primitive cell, in our DFT code (190 atoms): 12 s on 32 vCPUs (AMD EPYC)."]}